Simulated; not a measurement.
{"formula": "K2Tl3GaBr6", "space_group": "C2/m", "property": "Bader charges", "method": {"name": "r²SCAN+rVV10, with Bader's analysis of the density", "program": "our DFT code", "known_error": "In our tests on over 100 crystals, our DFT code's and VASP's mean charges of an element differed by 0.01 e in the median, and by about 0.3 e at most, in perchlorates, where our DFT code's match a calculation with all the electrons."}, "notes": ["Sites are numbered by element in the order of the structure's list, and are given only where an element's atoms differ by 0.05 e or more.", "A Bader charge is not an oxidation state: in a salt it's usually smaller, and in an alloy it also counts how the atoms share the space.", "Our own script averages the atoms' charges, and gives any maximum of the density on a bond between two like atoms of a non-metal or metalloid to those atoms.", "The values leave out spin–orbit coupling.", "The remaining notes are on the crystal's structure and ground state.", "Without spin–orbit coupling, the gap in r²SCAN+rVV10 of a halide of Tl or Pb is typically about 10% too narrow.", "With spin–orbit coupling a gap in r²SCAN+rVV10 is usually too narrow, so it needn't be nearer the real one than the gap without."], "structure": {"cell": {"a": 20.15, "b": 4.589, "c": 9.261, "beta": 104.12}, "sites": [["K", "4i", 0.3352, 0, 0.1676], ["Tl", "2a", 0, 0, 0], ["Tl", "4i", 0.3318, 0, 0.663], ["Ga", "2c", 0, 0, 0.5], ["Br", "4i", 0.16, 0, 0.5861], ["Br", "4i", 0.1686, 0, 0.0808], ["Br", "4i", 0.4996, 0, 0.7377]], "relaxed_in": "r²SCAN+rVV10", "starting_structure": "a calculated one from the Alexandria database"}, "values": {"mean_charges_e": {"K": 0.83, "Tl": 0.67, "Ga": 0.67, "Br": -0.72}, "charges_of_unlike_sites_e": {"Br1": -0.72, "Br2": -0.75, "Br3": -0.7}, "mean_basin_volumes_Å3": {"K": 21.4, "Tl": 33.1, "Ga": 25.4, "Br": 41.3}}, "ground_state": {"method": "r²SCAN+rVV10", "program": "our DFT code", "energy_above_hull_meV_per_atom": 63, "magnetic_order": "none"}, "run_times": {"this_property": ["Our DFT code, r²SCAN+rVV10 single point with Bader charges (12 atoms, 96 k-points): 18 s on 16 vCPUs (Intel Xeon)."]}}